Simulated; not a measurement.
{"formula": "La2Ni5C3", "space_group": "P4/mbm", "property": "plasma frequency and Fermi velocity", "method": {"name": "r²SCAN", "program": "The DFT code and BoltzTraP2 26.3.1", "known_error": "In our tests on 28 metals, its plasma frequencies missed the measured ones by 13% in the median and were mostly too high, most of all in the magnets Fe and FeSn, at 1.7 and 2.6 times the measured."}, "notes": ["BoltzTraP2 interpolated the bands from 504 irreducible k-points. The sums over the Fermi surface are at 300 K, without spin–orbit coupling. The plasma frequency is Drude's, unscreened. All electrons are taken to have one mean free path λ, which isn't calculated. Correlations that make electrons heavier are left out."], "caution": "Some of these results are doubtful; see the notes after them.", "values": {"plasma_frequency_eV": 1.13, "rms_fermi_velocity_1e5_m_per_s": 1.79, "resistivity_times_mean_free_path_1e-16_ohm_m2": 77.8, "lowest_plasma_frequency_eV": 1.09, "highest_plasma_frequency_eV": 1.15, "resistivity_times_mean_free_path_along_best_axis_1e-16_ohm_m2": 75.5, "resistivity_times_mean_free_path_along_worst_axis_1e-16_ohm_m2": 79.0}, "structure": {"cell": {"a": 8.266, "c": 4.032}, "sites": [["La", "4g", 0.1627, 0.6627, 0], ["Ni", "2a", 0, 0, 0], ["Ni", "8j", 0.0749, 0.2127, 0.5], ["C", "2b", 0, 0, 0.5], ["C", "4h", 0.4419, 0.9419, 0.5]], "relaxed_in": "r²SCAN", "starting_structure": "a measured one from the Crystallography Open Database"}, "ground_state": {"method": "r²SCAN", "program": "dft", "energy_above_hull_meV_per_atom": 0, "magnetic_order": "none"}, "notes_on_the_results": {"notes": ["The plasma frequency is 1.15 eV in the ab plane and 1.09 along c, with a root mean square of 1.13.", "The resistivity times λ is 79.0 × 10⁻¹⁶ Ω m² in the ab plane and 75.5 along c, with a harmonic mean of 77.8.", "In this method it has few carriers, whose number rests on a slight overlap of the bands, so these figures are only rough."]}, "run_times": {"this_property": ["r²SCAN single point with band energies, 7 runs (20 atoms, 160 k-points): from 12 s (bands at 40 k-points) to 41 s (bands at 504 k-points) on 16 vCPUs (AMD EPYC), summing to 3.1 min.", "BoltzTraP2, band interpolation and Boltzmann transport, 4 runs (20 atoms, 8 bands): from 2 s (40 irreducible k-points) to 4 s (504 irreducible k-points) on 4 vCPUs (Intel Xeon), summing to 13 s.", "Together these used 50 vCPU-minutes."]}}